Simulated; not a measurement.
{"formula": "Y4Sb2AsS", "space_group": "P2/m", "property": "Mössbauer parameters", "of": {"nucleus": "121Sb"}, "method": {"name": "r²SCAN+rVV10", "program": "dft", "known_error": "In our tests its isomer shifts missed 16 measured ones by 0.5 mm/s on average, and its quadrupole couplings missed 83 measured ones of various elements, three of them Sb's, by 10% in the median."}, "notes": ["The parameters are for atoms at rest. Velocities are for the γ ray of 37.13 keV. The coupling is eQVzz, for the ground level's tabulated quadrupole moment Q of −543 mb (Stone, IAEA, INDC(NDS)-0833, 2021). A site's number counts its element's sites in the structure's order.", "The isomer shift is against InSb, from the density at the nucleus by a straight line that is fitted to the measured shifts of 16 sites. In our tests that line put InSb itself at +0.47 mm/s, and not at zero. How well it ranks similar crystals hasn't been tested.", "Spin–orbit coupling is left out, which can move the gradients at and beside Sb. In our tests it moved some heavy elements' by next to nothing, and Bi's in Bi₂Se₃ by over half."], "caution": "Some of these results are doubtful; see the notes after them.", "values": {"sites": {"Sb1": {"isomer_shift_mm_per_s": 1.59, "quadrupole_coupling_mm_per_s": -0.8, "Vzz_1e21_V_per_m2": 1.82, "asymmetry": 0.23, "Vzz_axis": "at 44° to its shortest bond (to Y)"}, "Sb2": {"isomer_shift_mm_per_s": 1.57, "quadrupole_coupling_mm_per_s": -1.26, "Vzz_1e21_V_per_m2": 2.87, "asymmetry": 0.24, "Vzz_axis": "along c"}}, "mean_isomer_shift_mm_per_s": 1.58}, "structure": {"cell": {"a": 7.234, "b": 4.183, "c": 7.29, "beta": 109.3}, "sites": [["Y", "2m", 0.244, 0, 0.7327], ["Y", "2n", 0.255, 0.5, 0.2669], ["Sb", "1a", 0, 0, 0], ["Sb", "1e", 0.5, 0.5, 0], ["As", "1f", 0, 0.5, 0.5], ["S", "1g", 0.5, 0, 0.5]], "relaxed_in": "r²SCAN+rVV10", "starting_structure": "a calculated one from the Alexandria database"}, "ground_state": {"method": "r²SCAN+rVV10", "program": "dft", "energy_above_hull_meV_per_atom": 36, "magnetic_order": "none"}, "notes_on_the_results": {"notes": ["At Sb2, a coarser mesh of k-points changes the quadrupole coupling by 0.07 mm/s.", "By Löwdin's projections, Sb1's valence shell holds 1.50 s and 3.98 p electrons, of which the p orbital along the axis of Vzz holds 1.33 electrons, and the two across it 1.32 each on average; Sb2's valence shell holds 1.50 s and 4.00 p electrons, of which the p orbital along the axis of Vzz holds 1.34 electrons, and the two across it 1.33 each on average. These counts move charge from anions to cations, so they compare only between sites with like neighbours, and to about 0.03 electron. In our tests an imbalance of under 0.2 electron followed the gradient poorly. In a few test crystals an s electron was worth about −19 mm/s of shift, and a p electron +1."]}, "run_times": {"this_property": ["r²SCAN+rVV10 single point with electric field gradients, 2 runs (8 atoms): 26 s (960 k-points) and 28 s (1,936 k-points) on 16 vCPUs (AMD EPYC).", "r²SCAN+rVV10 single point (8 atoms, 420 k-points): 15 s on 16 vCPUs (AMD EPYC).", "Together these used 18 vCPU-minutes."]}}